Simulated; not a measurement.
{"formula": "LaGaBr4", "space_group": "C2/m", "property": "electric field gradients and quadrupole couplings", "method": {"name": "r²SCAN+rVV10", "program": "dft", "known_error": "In our tests on 74 crystals, 83 quadrupole couplings of various elements lay typically 10% from the measured ones, and within 25% four times in five, though small ones can be far off."}, "notes": ["The gradients are for atoms at rest. Vzz is the tensor's principal value of largest size. A coupling is the size of eQVzz/h, for the isotope's tabulated quadrupole moment Q (Stone, IAEA, INDC(NDS)-0833, 2021). A site's number counts its element's sites in the structure's order.", "The remaining notes are on the crystal's structure and ground state.", "The gap of a halide in r²SCAN+rVV10 is typically 25 to 35% too narrow, by our tests."], "caution": "Some of these results are doubtful; see the notes after them.", "values": {"sites": {"La": {"Vzz_1e21_V_per_m2": 10.3, "asymmetry": 0.99, "isotope": "139La", "quadrupole_coupling_size_MHz": 51.4, "highest_NQR_line_MHz": 9.85}, "Ga": {"Vzz_1e21_V_per_m2": 1.94, "asymmetry": 0.24, "isotope": "69Ga", "quadrupole_coupling_size_MHz": 8.02, "highest_NQR_line_MHz": 4.05}, "Br1": {"Vzz_1e21_V_per_m2": -2.77, "asymmetry": 0.28, "Vzz_axis": "at 47° to its shortest bond (to La)", "isotope": "79Br", "quadrupole_coupling_size_MHz": 20.7, "highest_NQR_line_MHz": 10.5}, "Br2": {"Vzz_1e21_V_per_m2": -3.81, "asymmetry": 0.68, "Vzz_axis": "at 76° to its shortest bond (to La)", "isotope": "79Br", "quadrupole_coupling_size_MHz": 28.4, "highest_NQR_line_MHz": 15.3}}}, "structure": {"cell": {"a": 12.182, "b": 4.52, "c": 7.889, "beta": 102.74}, "sites": [["La", "2a", 0, 0, 0], ["Ga", "2d", 0, 0.5, 0.5], ["Br", "4i", 0.127, 0, 0.3552], ["Br", "4i", 0.37, 0, 0.1081]], "relaxed_in": "r²SCAN+rVV10", "starting_structure": "a calculated one from the Alexandria database"}, "ground_state": {"method": "r²SCAN+rVV10", "program": "dft", "energy_above_hull_meV_per_atom": 144, "magnetic_order": "none"}, "notes_on_the_results": {"notes": ["By Löwdin's projections, Br1's p orbital along the axis of Vzz holds 1.81 electrons, and the two across it 1.77 each on average; Br2's p orbital along the axis of Vzz holds 1.81 electrons, and the two across it 1.77 each on average. These counts move charge from anions to cations, so they compare only between sites with like neighbours, and to about 0.03 electron. In our tests an imbalance of under 0.2 electron followed the gradient poorly.", "Where the asymmetry is near 1, Vzz's sign and axis say little."]}, "run_times": {"this_property": ["r²SCAN+rVV10 single point with electric field gradients (6 atoms, 192 k-points): 25 s on 4 vCPUs (Intel Xeon).", "r²SCAN+rVV10 single point (6 atoms, 192 k-points): 30 s on 4 vCPUs (Intel Xeon).", "Together these used 3.7 vCPU-minutes."]}}